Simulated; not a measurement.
{"formula": "BiCuCr2O8", "space_group": "I-4m2", "property": "effective masses", "method": {"name": "r²SCAN+U without spin–orbit coupling or phonons, as the bare bands' conductivity masses, averaged over each edge's carriers at 300 K", "program": "The DFT code and BoltzTraP2 26.3.1"}, "notes": ["A carrier's mass is the harmonic mean over directions.", "The distance to the next band is the least at one k-point, among the states within 0.1 eV of the edge.", "Spin–orbit coupling on its heavy atoms can change the masses markedly.", "Coordinates of k are in the reciprocal axes of the conventional cell.", "The remaining notes are on the crystal's structure and ground state.", "r²SCAN binds monovalent Cu in oxides too weakly against divalent Cu and the metal, by about 0.1 eV for each Cu atom in our test against measurement. So it makes Cu₂O unstable against CuO and Cu, though the real one is stable.", "In our tests on oxides, the gap in r²SCAN with a U missed measured ones by 0.5 eV on average, and was about as often too wide as too narrow."], "caution": "Some of these results are doubtful; see the notes after them.", "values": {"electron_mass_mₑ": 1.6, "electron_masses_by_direction_mₑ": {"in the ab plane": 3.0, "along c": 0.84}, "electron_density_of_states_mass_mₑ": 3.1, "effective_density_of_conduction_states_at_300_K_per_cm3": 1.3e+20, "conduction_bottom_at": "near k = (0.01, 0, 0.53)", "distance_to_the_next_conduction_band_eV": 0.43, "hole_mass_mₑ": 14, "hole_masses_by_direction_mₑ": {"in the ab plane": 10, "along c": 43}, "hole_density_of_states_mass_mₑ": 14, "effective_density_of_valence_states_at_300_K_per_cm3": 1.4e+21, "valence_top_at": "zone-boundary point k = (1, 0, 0)", "distance_to_the_next_valence_band_eV": 0.08}, "structure": {"cell": {"a": 7.009, "c": 6.338}, "sites": [["Bi", "2a", 0, 0, 0], ["Cu", "2c", 0, 0.5, 0.25], ["Cr", "2b", 0, 0, 0.5], ["Cr", "2d", 0, 0.5, 0.75], ["O", "8i", 0.1882, 0, 0.6612], ["O", "8i", 0.3158, 0, 0.0917]], "relaxed_in": "r²SCAN+U (U = 1 eV on Cr)", "starting_structure": "a calculated one from the Alexandria database"}, "ground_state": {"method": "r²SCAN+U", "program": "dft", "energy_above_hull_meV_per_atom": 96, "magnetic_order": "none"}, "notes_on_the_results": {"notes": ["The gap of these bands, 0.50 eV, is well under HSE06's with spin–orbit coupling, 1.25, but HSE06 can overstate the gaps of such compounds, so either may be the nearer."], "on_the_method": {"known_error": "We have no test on bands as narrow as its holes', whose masses depend strongly on the functional and the U, and whose real carriers often hop as small polarons."}}, "run_times": {"this_property": ["r²SCAN+U single point with band energies, 2 runs (12 atoms, 256 k-points): 18 s (bands at 1 k-point) and 31 s (bands at 40 k-points) on 4 vCPUs.", "r²SCAN+U single point with band energies, 4 runs (12 atoms, 256 k-points): from 14 s (bands at 140 k-points) to 26 s (bands at 320 k-points) on 16 vCPUs (AMD EPYC), summing to 79 s.", "BoltzTraP2, band interpolation and Boltzmann transport (12 atoms, 7 bands, 310 irreducible k-points): 8 s on 4 vCPUs (Intel Xeon).", "Together these used 25 vCPU-minutes."]}}